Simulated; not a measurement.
{"formula": "Ti4CoGa", "space_group": "P4/mcc", "property": "relaxed structure and formation energy", "method": {"name": "r²SCAN", "program": "dft", "known_error": "On magnetic metals in our tests, it missed measured formation enthalpies by 0.08 eV per atom and volumes by 2% on average. Its competing phases and elements may have used any of our builds. Put on one zero, their energies agreed within 0.13 meV per atom in nine of ten, but about one magnetic run in fifty ended in another state."}, "notes": ["A learned potential took the relaxation's first steps, and DFT finished it. No distortion of lower symmetry was looked for, except any that an order of spins or orbitals brings, so the crystal may be unstable against one.", "The hull is built from a list of measured and predicted phases of these elements, in the same method. Most of those were relaxed by a learned potential and then loosely by DFT, which in a few left the potential's cell as it was.", "In our tests the cohesive energies of 22 transition metals missed by 0.4 eV per atom on average, and a compound carries its elements' errors in proportion.", "The states at the Fermi level are averaged over about 0.1 eV.", "The formation energy is relative to ω-Ti (lower in r²SCAN than its usual form), ferromagnetic fcc Co (lower in r²SCAN than its usual form) and α-Ga.", "Our list of phases has no other structure of this formula, so none was compared.", "r²SCAN puts the magnetic metals Cr, Fe and Co too low in energy beside many of their compounds, so one that has been made can seem unstable, most of all where that element is among its competing phases. In our tests, the formation energies of CoSb, Co₂P, Zr₂Co, HfCo₂, FeGe, FeSi and Cr₃Si lay about 0.1 to 0.2 eV per atom above measured ones, but those of Pt's alloys with Cr or Fe (CrPt₃, FePt, FePt₃ and Fe₃Pt) lay about as far below."], "caution": "Some of these results are doubtful; see the notes after them.", "structure": {"cell": {"a": 6.086, "c": 5.097}, "sites": [["Ti", "8m", 0.1449, 0.3239, 0], ["Co", "2a", 0, 0, 0.25], ["Ga", "2c", 0.5, 0.5, 0.25]], "relaxed_in": "r²SCAN", "before_relaxation": {"source": "a calculated one from the Alexandria database", "space_group": "P4/mcc", "cell": {"a": 6.107, "c": 5.099}, "sites": [["Ti", "8m", 0.1456, 0.3248, 0], ["Co", "2a", 0, 0, 0.25], ["Ga", "2c", 0.5, 0.5, 0.25]]}}, "values": {"formation_energy_eV_per_atom": -0.259, "energy_above_hull_meV_per_atom": 108, "cohesive_energy_eV_per_atom": 4.64, "band_gap_eV": 0.0, "states_at_fermi_level_per_eV_per_atom": 1.17, "unenhanced_sommerfeld_coefficient_mJ_per_K2_per_mol_of_atoms": 2.76, "density_g_per_cm3": 5.63, "volume_Å3_per_atom": 15.73, "magnetic_order": "ferrimagnetic", "kind_of_order_is_decided_in_this_method": false, "net_moment_μB_per_formula_unit": 0.86, "dimensions_of_bonding": 3, "is_polar": false, "nearest_neighbours_Å": {"Ti–Co": 2.51, "Ga–Ga": 2.55}, "neighbours": {"Ti": "2 Co at 2.51 Å, 2 Ga at 2.73 Å and 11 Ti at 2.78 to 3.41 Å", "Co": "8 Ti at 2.51 Å and 2 Co at 2.55 Å", "Ga": "2 Ga at 2.55 Å and 8 Ti at 2.73 Å"}, "lowest_mixture_of_other_formulas": [{"formula": "Ti3Ga", "space_group": "P6_3/mmc", "share_of_atoms": 0.667, "formation_energy_eV_per_atom": -0.346, "structure_is_from": "the Materials Project"}, {"formula": "TiCo", "space_group": "Pm-3m", "share_of_atoms": 0.333, "formation_energy_eV_per_atom": -0.408, "structure_is_from": "the Materials Project"}], "energy_above_that_mixture_meV_per_atom": 108}, "notes_on_the_results": {"notes": ["The magnetic order is undecided, since the lowest states are too close to rank with confidence. DFT often gives a metal weak moments that the real one lacks, so this one's may not be real.", "In its magnetic order, a distortion shifts atoms by up to 0.02 Å, which is averaged out in the structure that is given."]}, "run_times": {"relaxation_and_ground_state": ["The learned potential PET-OMat, first guess at the structure, which DFT may not use (12 atoms): 15 s on 4 vCPUs (AMD EPYC).", "r²SCAN single point, 7 runs (12 atoms): from 9 s (250 k-points, light settings) to 37 s (512 k-points) on 4 vCPUs, summing to 2.6 min.", "r²SCAN single point, 4 runs (24 atoms, spin-polarised, light settings): from 16 s (128 k-points) to 48 s (5×5×5 k-mesh) on 16 vCPUs, summing to 1.8 min.", "r²SCAN relaxation, 5 runs (spin-polarised): from 35 s (12 atoms, 200 k-points, 7 steps) to 2.1 min (24 atoms, 100 k-points, 8 steps) on 16 vCPUs, summing to 6.1 min.", "r²SCAN single point with band energies (24 atoms, 256 k-points, bands at 96 k-points, spin-polarised): 1.9 min on 16 vCPUs (Intel Xeon).", "Together these used 2.8 vCPU-hours."]}}